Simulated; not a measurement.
{"series": "A radical breaks one of a surface atom's bonds (the etchant: H; the surface: Si₀.₅Ge₀.₅(100)-(2×1), with one Cl on each dimer atom; the site: 6; the atom's end groups at first: Cl; the atom that the radical attacks: the reacting one; the kind of bond: one to the solid; the earlier steps' gas: Cl₂)", "what_changes": "the number of earlier steps on that atom, and where an atom has unlike bonds the one that breaks", "about": "These values are gathered from the members' own records, and the series may have further members that aren't given here. A pair of members is compared in the methods that have both. The methods disagree on it if two put it in opposite orders, each by more than any stated margin, and it's otherwise too close to tell if one is within that margin. Signs are counted likewise. A percentage is null where the mean size is within the margin. Agreement between methods doesn't show that they're right.", "quantities": [{"quantity": "the largest rise on the whole way from the reactants to the products, any desorption included, in eV", "methods_and_checks": [{"for": ["0, (*GeCl)(*Si)₂SiCl, bond to *GeCl (a dimer bond)", "2, (*Si)SiCl₃, bond to *Si (a back bond)"], "about": "Plane-wave PAW DFT on slabs in the DFT code, with no zero-point terms. A learned potential proposed the structures, r²SCAN+rVV10 converged them, and any other method is a single point on those. For five abstractions of H from silanes and germane by H or Br atoms in the gas, whose measured activation energies are 0.03 to 0.22 eV, r²SCAN+rVV10 and HSE06-D3(BJ) gave no barrier, and CCSD(T) on r²SCAN+rVV10's paths was 67% too low, so all missed our mark. The highest step of one atom's removal didn't predict the measured activation energies of eight whole etches of Si and SiO₂, and missed our mark. Three of those, all by halogens or their atoms, had a stage for which no path to a stable product was found, and the other five were off by 0.8 eV on average (about 80%). RPBE has no dispersion term, so can put a state that dispersion binds, as it does a large adsorbed molecule, far too high. The methods' agreement is therefore also counted without it. A value “on a cluster” is a hybrid's on the slab, corrected to the named method on a cluster that is cut from it, and so isn't independent of that hybrid's."}, {"for": ["0, (*GeCl)(*Si)₂SiCl, bond to *Si (a back bond)"], "about": "Plane-wave PAW DFT on slabs in the DFT code, with no zero-point terms. A learned potential proposed the structures, r²SCAN+rVV10 converged them, and any other method is a single point on those. For five abstractions of H from silanes and germane by H or Br atoms in the gas, whose measured activation energies are 0.03 to 0.22 eV, r²SCAN+rVV10 and HSE06-D3(BJ) gave no barrier, and CCSD(T) on r²SCAN+rVV10's paths was 67% too low, so all missed our mark. The highest step of one atom's removal didn't predict the measured activation energies of eight whole etches of Si and SiO₂, and missed our mark. Three of those, all by halogens or their atoms, had a stage for which no path to a stable product was found, and the other five were off by 0.8 eV on average (about 80%). RPBE has no dispersion term, so can put a state that dispersion binds, as it does a large adsorbed molecule, far too high. The methods' agreement is therefore also counted without it."}], "members": [{"member": "0, (*GeCl)(*Si)₂SiCl, bond to *GeCl (a dimer bond)", "note": "No saddle was found. Its own record lists a doubt. Its path was found by leading the etchant in along one line, and a free one may react elsewhere first.", "r²SCAN+rVV10": 0.0}, {"member": "0, (*GeCl)(*Si)₂SiCl, bond to *Si (a back bond)", "note": "No path was found. A search for the etchant's first reaction there has a record of its own. One of its states has partly filled levels, and so no true spin state."}, {"member": "2, (*Si)SiCl₃, bond to *Si (a back bond)", "note": "Its own record lists a doubt. Earlier steps left its group in a pit, and the value includes the relief of any strain there. Its layer is crowded, and the value includes that strain or its relief.", "r²SCAN+rVV10": 0.31, "HSE06-D3(BJ)": 0.39, "rev-vdW-DF2": 0.29, "RPBE": 0.47}]}, {"quantity": "the reaction energy, in eV", "methods_and_checks": [{"for": ["0, (*GeCl)(*Si)₂SiCl, bond to *GeCl (a dimer bond)", "2, (*Si)SiCl₃, bond to *Si (a back bond)"], "about": "Plane-wave PAW DFT on slabs in the DFT code, with no zero-point terms. A learned potential proposed the structures, r²SCAN+rVV10 converged them, and any other method is a single point on those. For five abstractions of H from silanes and germane by H or Br atoms in the gas, whose measured activation energies are 0.03 to 0.22 eV, r²SCAN+rVV10 and HSE06-D3(BJ) gave no barrier, and CCSD(T) on r²SCAN+rVV10's paths was 67% too low, so all missed our mark. The highest step of one atom's removal didn't predict the measured activation energies of eight whole etches of Si and SiO₂, and missed our mark. Three of those, all by halogens or their atoms, had a stage for which no path to a stable product was found, and the other five were off by 0.8 eV on average (about 80%). RPBE has no dispersion term, so can put a state that dispersion binds, as it does a large adsorbed molecule, far too high. The methods' agreement is therefore also counted without it. A value “on a cluster” is a hybrid's on the slab, corrected to the named method on a cluster that is cut from it, and so isn't independent of that hybrid's."}, {"for": ["0, (*GeCl)(*Si)₂SiCl, bond to *Si (a back bond)"], "about": "Plane-wave PAW DFT on slabs in the DFT code, with no zero-point terms. A learned potential proposed the structures, r²SCAN+rVV10 converged them, and any other method is a single point on those. For five abstractions of H from silanes and germane by H or Br atoms in the gas, whose measured activation energies are 0.03 to 0.22 eV, r²SCAN+rVV10 and HSE06-D3(BJ) gave no barrier, and CCSD(T) on r²SCAN+rVV10's paths was 67% too low, so all missed our mark. The highest step of one atom's removal didn't predict the measured activation energies of eight whole etches of Si and SiO₂, and missed our mark. Three of those, all by halogens or their atoms, had a stage for which no path to a stable product was found, and the other five were off by 0.8 eV on average (about 80%). RPBE has no dispersion term, so can put a state that dispersion binds, as it does a large adsorbed molecule, far too high. The methods' agreement is therefore also counted without it."}], "members": [{"member": "0, (*GeCl)(*Si)₂SiCl, bond to *GeCl (a dimer bond)", "note": "Its own record lists a doubt.", "r²SCAN+rVV10": -1.53, "HSE06-D3(BJ)": -1.44, "rev-vdW-DF2": -1.63, "RPBE": -1.25, "ωB97M-V on a cluster": -1.57}, {"member": "0, (*GeCl)(*Si)₂SiCl, bond to *Si (a back bond)", "note": "Its own record lists a doubt. A search for the etchant's first reaction there has a record of its own. One of its states has partly filled levels, and so no true spin state. It's to the lowest product found. The first search's product gives -0.66 eV in r²SCAN+rVV10.", "r²SCAN+rVV10": -0.97, "HSE06-D3(BJ)": -0.88, "rev-vdW-DF2": -1.07, "RPBE": -0.73}, {"member": "2, (*Si)SiCl₃, bond to *Si (a back bond)", "note": "Its own record lists a doubt. Earlier steps left its group in a pit, and the value includes the relief of any strain there. Its layer is crowded, and the value includes that strain or its relief.", "r²SCAN+rVV10": -3.24, "HSE06-D3(BJ)": -3.0, "rev-vdW-DF2": -3.22, "RPBE": -4.89}], "agreement": {"margin": 0.03, "all methods but RPBE and ωB97M-V on a cluster": {"on_each_member's_sign": {"agree": 3, "disagree": 0}, "on_each_pair's_order": {"agree": 3, "disagree": 0}}, "all methods": {"on_each_member's_sign": {"agree": 3, "disagree": 0}, "on_each_pair's_order": {"agree": 3, "disagree": 0}}, "HSE06-D3(BJ) against r²SCAN+rVV10": {"on_each_member's_sign": {"agree": 3, "disagree": 0}, "on_each_pair's_order": {"agree": 3, "disagree": 0}, "mean_difference": 0.14, "mean_absolute_difference_as_percent_of_the_mean_size": 7.3, "mean_absolute_difference_in_changes_between_members_as_percent_of_their_mean_size": 6.6}, "rev-vdW-DF2 against r²SCAN+rVV10": {"on_each_member's_sign": {"agree": 3, "disagree": 0}, "on_each_pair's_order": {"agree": 3, "disagree": 0}, "mean_difference": -0.06, "mean_absolute_difference_as_percent_of_the_mean_size": 3.8, "mean_absolute_difference_in_changes_between_members_as_percent_of_their_mean_size": 5.3}, "RPBE against r²SCAN+rVV10": {"on_each_member's_sign": {"agree": 3, "disagree": 0}, "on_each_pair's_order": {"agree": 3, "disagree": 0}, "mean_difference": -0.377, "mean_absolute_difference_as_percent_of_the_mean_size": 37.8, "mean_absolute_difference_in_changes_between_members_as_percent_of_their_mean_size": 85.0}}}, {"quantity": "the adsorption energy, in eV", "methods_and_checks": [{"for": ["0, (*GeCl)(*Si)₂SiCl, bond to *Si (a back bond)"], "about": "Plane-wave PAW DFT on slabs in the DFT code, with no zero-point terms. A learned potential proposed the structures, r²SCAN+rVV10 converged them, and any other method is a single point on those. For five abstractions of H from silanes and germane by H or Br atoms in the gas, whose measured activation energies are 0.03 to 0.22 eV, r²SCAN+rVV10 and HSE06-D3(BJ) gave no barrier, and CCSD(T) on r²SCAN+rVV10's paths was 67% too low, so all missed our mark. The highest step of one atom's removal didn't predict the measured activation energies of eight whole etches of Si and SiO₂, and missed our mark. Three of those, all by halogens or their atoms, had a stage for which no path to a stable product was found, and the other five were off by 0.8 eV on average (about 80%). RPBE has no dispersion term, so can put a state that dispersion binds, as it does a large adsorbed molecule, far too high. The methods' agreement is therefore also counted without it."}, {"for": ["2, (*Si)SiCl₃, bond to *Si (a back bond)"], "about": "Plane-wave PAW DFT on slabs in the DFT code, with no zero-point terms. A learned potential proposed the structures, r²SCAN+rVV10 converged them, and any other method is a single point on those. For five abstractions of H from silanes and germane by H or Br atoms in the gas, whose measured activation energies are 0.03 to 0.22 eV, r²SCAN+rVV10 and HSE06-D3(BJ) gave no barrier, and CCSD(T) on r²SCAN+rVV10's paths was 67% too low, so all missed our mark. The highest step of one atom's removal didn't predict the measured activation energies of eight whole etches of Si and SiO₂, and missed our mark. Three of those, all by halogens or their atoms, had a stage for which no path to a stable product was found, and the other five were off by 0.8 eV on average (about 80%). RPBE has no dispersion term, so can put a state that dispersion binds, as it does a large adsorbed molecule, far too high. The methods' agreement is therefore also counted without it. A value “on a cluster” is a hybrid's on the slab, corrected to the named method on a cluster that is cut from it, and so isn't independent of that hybrid's."}], "members": [{"member": "0, (*GeCl)(*Si)₂SiCl, bond to *Si (a back bond)", "note": "Its own record lists a doubt. A search for the etchant's first reaction there has a record of its own. One of its states has partly filled levels, and so no true spin state.", "r²SCAN+rVV10": -0.07, "HSE06-D3(BJ)": -0.02, "rev-vdW-DF2": -0.06, "RPBE": 0.1}, {"member": "2, (*Si)SiCl₃, bond to *Si (a back bond)", "note": "Its own record lists a doubt. Earlier steps left its group in a pit, and the value includes the relief of any strain there. Its layer is crowded, and the value includes that strain or its relief.", "r²SCAN+rVV10": -0.06, "CCSD(T) on a cluster": -0.01, "HSE06-D3(BJ)": -0.02, "rev-vdW-DF2": -0.06, "RPBE": 0.07, "ωB97M-V on a cluster": 0.03}], "agreement": {"margin": 0.03, "all methods but RPBE and CCSD(T) on a cluster and ωB97M-V on a cluster": {"on_each_member's_sign": {"agree": 0, "disagree": 0, "too_close_to_tell": 2}, "on_each_pair's_order": {"agree": 0, "disagree": 0, "too_close_to_tell": 1}}, "all methods": {"on_each_member's_sign": {"agree": 0, "disagree": 2}, "on_each_pair's_order": {"agree": 0, "disagree": 0, "too_close_to_tell": 1}}, "HSE06-D3(BJ) against r²SCAN+rVV10": {"on_each_member's_sign": {"agree": 0, "disagree": 0, "too_close_to_tell": 2}, "on_each_pair's_order": {"agree": 0, "disagree": 0, "too_close_to_tell": 1}, "mean_difference": 0.045, "mean_absolute_difference_as_percent_of_the_mean_size": 69.2, "mean_absolute_difference_in_changes_between_members_as_percent_of_their_mean_size": null}, "rev-vdW-DF2 against r²SCAN+rVV10": {"on_each_member's_sign": {"agree": 2, "disagree": 0}, "on_each_pair's_order": {"agree": 0, "disagree": 0, "too_close_to_tell": 1}, "mean_difference": 0.005, "mean_absolute_difference_as_percent_of_the_mean_size": 7.7, "mean_absolute_difference_in_changes_between_members_as_percent_of_their_mean_size": null}, "RPBE against r²SCAN+rVV10": {"on_each_member's_sign": {"agree": 0, "disagree": 2}, "on_each_pair's_order": {"agree": 0, "disagree": 0, "too_close_to_tell": 1}, "mean_difference": 0.15, "mean_absolute_difference_as_percent_of_the_mean_size": 230.8, "mean_absolute_difference_in_changes_between_members_as_percent_of_their_mean_size": null}}}]}